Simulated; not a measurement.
{"property": "hyperfine couplings of a paramagnetic defect, as ESR and ENDOR would see them", "host": "θ-Al₂O₃", "formula": "Al2O3", "defect": "Hf on a site of Al next to a vacancy of Al", "symbol": "Hf_Al–v_Al", "charge": 1, "spin_S": "3/2", "lies_on": "site 1 of Al's 2 kinds (4 O at a mean 1.77 Å in the crystal) and site 1 of Al's 2 kinds (4 O at a mean 1.77 Å in the crystal)", "method": "Every coupling is calculated by DFT, and not measured, in the plane-wave PAW program VASP 6.6.1 (a patched build), with the tensors as in Szász, Hornos, Marsman and Gali (Phys. Rev. B 88, 075202). Each is under its method's name: the screened hybrid HSE06; DD-PBE0, an unscreened hybrid with a share of 1/ε∞ = 0.332 of exact exchange (with ε∞ from r²SCAN in our DFT code); the meta-GGA r²SCAN; or the GGA PBEsol. With less exact exchange a trapped carrier tends to spread further. The cell has 190 sites, on r²SCAN's lattice from our DFT code, with the Γ point alone, a cutoff of 400 eV and the PAW files Al_GW, Hf_sv and O. The starting structure and the spin came from an earlier search over sites, shapes and spins, in r²SCAN and HSE06 in our DFT code. HSE06 relaxed it at that spin, aiming at forces under 0.05 eV/Å. Each method was then made self-consistent at that one structure and spin, from HSE06's orbitals. The contact term includes VASP's perturbative term for the core's polarisation at O, which VASP finds with a GGA's potential in every method. It leaves out the frozen core's polarisation at Al and Hf. No quadrupole coupling is given for Hf, as the field gradient there depends too much on the PAW file or on spin–orbit coupling. No zero-field splitting is given, since this method can't give one for spins on heavier atoms or on separate anions. The calculation is scalar-relativistic, with no spin–orbit coupling, and so has no g shift and no orbital term. It has no vibrations either. Nuclear spins, moments and abundances are from EasySpin's table, after Stone (IAEA INDC(NDS)-0658 and 0650).", "lab_check": "For nuclei other than transition-metal guests' own, the method passed its check against 73 measured couplings of 45 centres: HSE06's median error in a coupling's size was 7%, with 65 within 30%. DD-PBE0's was 7%, r²SCAN's 10% and PBEsol's 19%. HSE06's median error in 16 measured quadrupole couplings' sizes was 8%, and 58 of 71 centres had the point group of their source's model. Signs weren't checked, and many of the measured values were read from abstracts or from others' tables. Another 8 measured centres have no finished calculation.", "known_error": "In tests in HSE06 on a few centres, the largest coupling of the atom with the most spin changed by up to 7% in a cell twice as large (5 centres, in SiC, AlN, Si₃N₄ and HfO₂), by up to 3% with a higher cutoff and finer grids (9 centres), and by under 1% when relaxed further (10). In the first two of those tests, weaker couplings changed by up to 11% and 6%. All of those were at the Γ point. For five more centres in smaller cells of InGaZnO₄, In₂O₃ and ZnO, three of them at a mean-value point, the higher cutoff and finer grids changed none by over 4%. In narrower gaps the spin reaches further, and the errors are larger: for Se⁺ in Si, in PBEsol, 512 sites on a mesh changed the nearest Si's coupling by about 20%, and a weaker one by over a factor of two. Each PAW file was tested on a few small radicals or free ions, against all-electron X2C in PySCF in the same functional, with the coupling's operator by our own code. Each isotope below has VASP's error in a for the worst test with s-like spin, and for the worst with pure p or d spin, whose a comes from polarisation alone, where there was such a test. Those errors are percentages of the all-electron HSE06 value, and a positive one lies on the side away from zero. With p or d spin, much of r²SCAN's and PBEsol's difference from HSE06 in a is this error in the core's treatment, so b and the atoms' spins compare the functionals more fairly. The field gradients weren't tested in that way. Quadrupole couplings of B, Zn, Ga, Ge and In may be somewhat off. Searching 61 defects again, with three times the random moves, found a lower state at 7 of their 183 stable charges (4%).", "definitions": "Couplings are for H = S·A·I, with the state's whole spin S, and include the sign of the isotope's magnetic moment. The isotropic part a is the contact term. The axial part b is half of the dipolar principal value of largest size, so an axial tensor has a + 2b along its axis and a − b across it. At g = 2, 28.0 MHz splits a line by 1 mT. Vzz is the electric field gradient's principal value of largest size, and η is |Vxx − Vyy|/|Vzz|. In the methods other than HSE06, b and Vzz are from the principal values whose axes lie nearest to HSE06's. An atom's spin is the net spin, in electrons, of all the space that is nearer to it than to any other atom, so a vacancy's is shared among its neighbours. The parts by angular momentum are those within its PAW sphere, which misses much of a diffuse orbital and can take in some of a neighbour's. Places are in Å from the defect's middle. They and the axes are in the Cartesian frame of the primitive cell below. A small v is a vacancy.", "notes": ["Another state, with Sz = 1/2, was relaxed too, and in HSE06 lies 0.00 eV above this one, which is too close to tell which is the ground state. That one has opposed spins, and so is a mixture of spin states, whose own energies usually lie further apart.", "The quadrupole coupling of Al may be somewhat too small, through its PAW file."], "structure_in_HSE06": {"in_words": "One Hf lies between the sites, with 6 O at 1.98 to 2.16 Å. A 4-fold site of Al is empty, 1.62 Å from the Hf. A 4-fold site of Al is empty, 1.61 Å from the Hf. The two empty sites are 2.91 Å apart.", "atoms_as_element_x_y_z_spin": ["Hf -0.44 0.00 -0.17 -0.01", "O -0.22 -1.34 -1.67 0.01", "O -0.21 1.34 -1.67 0.01", "O 1.23 -2.91 0.46 0.84", "O 1.22 2.91 0.46 0.84", "O -1.17 -1.36 1.34 0.00", "O -1.18 1.36 1.34 0.00", "O 1.36 0.00 0.66 0.72", "O -2.57 0.00 -0.47 0.00", "O 0.65 0.00 2.85 0.21"]}, "spin_on_all_atoms_by_element": {"HSE06": {"Al": -0.04, "Hf": -0.01, "O": 3.04}, "DD-PBE0": {"Al": -0.04, "Hf": -0.01, "O": 3.04}, "r²SCAN": {"Al": -0.04, "Hf": -0.01, "O": 3.05}, "PBEsol": {"Al": -0.02, "Hf": -0.01, "O": 3.03}}, "isotopes": {"¹⁷⁷Hf": {"I": "7/2", "γ/2π_MHz/T": 1.728, "Q_barn": 3.37, "natural_abundance_percent": 18.6, "tests_on_radicals": {"with pure d spin": "none", "with s-like spin": {"all_electron_a_in_HSE06_MHz": 511, "VASP's_error_percent": {"HSE06": 10, "r²SCAN": 10, "PBEsol": 12}}, "VASP's_error_in_b_in_HSE06_percent": -7}}, "¹⁷O": {"I": "5/2", "γ/2π_MHz/T": -5.774, "Q_barn": -0.0256, "natural_abundance_percent": 0.038, "tests_on_radicals": {"with s-like spin": {"all_electron_a_in_HSE06_MHz": -275, "VASP's_error_percent": {"HSE06": 3, "r²SCAN": 15, "PBEsol": 6}}, "with pure p spin": {"all_electron_a_in_HSE06_MHz": -58.8, "VASP's_error_percent": {"HSE06": 5, "r²SCAN": 69, "PBEsol": 19}}, "VASP's_error_in_b_in_HSE06_percent": 2}}, "²⁷Al": {"I": "5/2", "γ/2π_MHz/T": 11.103, "Q_barn": 0.1466, "natural_abundance_percent": 100.0, "tests_on_radicals": {"with s-like spin": {"all_electron_a_in_HSE06_MHz": 640, "VASP's_error_percent": {"HSE06": -1, "r²SCAN": -5, "PBEsol": 0}}, "with pure p spin": {"all_electron_a_in_HSE06_MHz": -118, "VASP's_error_percent": {"HSE06": 4, "r²SCAN": 11, "PBEsol": -4}}, "VASP's_error_in_b_in_HSE06_percent": 0}}}, "about_the_shells": "No symmetry was imposed on the runs. The approximate point group has those of the crystal's operations that keep the nearby atoms within 0.07 Å (0.2 Å in a flexible network, if its bonds match), and the main spins and their couplings within 15%, in HSE06 or on a mesh if one was run. Spins and tensors are averaged over it, since the supercell and its k-point often have less symmetry than the defect. Where they split like nuclei by more than that, the group found is too low. A shell is the nuclei of one element that lie about as far from the defect's middle and whose principal values match within about 5% of the largest, by symmetry or by chance. Its values are their mean, and its place, neighbours and axis are those of one of them. Only the defect's own atoms, those with the most spin and the most strongly coupled are given, and none that lies nearly as close to the defect's image in the next cell. The values are for one frozen structure, whose spin can be gathered on fewer atoms than ESR finds. A real centre that hops or tunnels between like distortions shows their average, and one on another of the host's sites may differ.", "approximate_point_group": "Cs", "shells": [{"nucleus": "¹⁷⁷Hf", "count": 1, "role": "the defect's own", "place_Å": "-0.44 0.00 -0.17", "from_the_nearest_atom_with_the_most_spin_Å": 3.41, "neighbours": "6 O at 1.98 to 2.16 Å", "spin_on_each_atom": {"HSE06": -0.006, "DD-PBE0": -0.006, "r²SCAN": -0.008, "PBEsol": -0.006}, "spin_in_its_sphere_in_HSE06": {"d": -0.008}, "isotropic_a_MHz": {"HSE06": -5.46, "DD-PBE0": -5.83, "r²SCAN": -5.91, "PBEsol": -4.94}, "axial_b_MHz": {"HSE06": 0.69, "DD-PBE0": 0.74, "r²SCAN": 0.59, "PBEsol": 0.52}, "principal_values_in_HSE06_MHz": [-6.38, -5.91, -4.08], "axis_of_b_in_HSE06": "0.78 0.00 -0.63"}, {"nucleus": "¹⁷O", "count": 2, "role": "the one with the most spin in HSE06", "place_Å": "1.23 -2.91 0.46", "neighbours": "2 Al at 1.80 to 1.89 Å", "spin_on_each_atom": {"HSE06": 0.836, "DD-PBE0": 0.866, "r²SCAN": 0.779, "PBEsol": 0.67}, "spin_in_its_sphere_in_HSE06": {"s": 0.013, "p": 0.675}, "isotropic_a_MHz": {"HSE06": -17.5, "DD-PBE0": -19.6, "r²SCAN": -33.2, "PBEsol": -10.2}, "core's_part_of_a_in_HSE06_MHz": 35.6, "axial_b_MHz": {"HSE06": -42.4, "DD-PBE0": -43.7, "r²SCAN": -40.1, "PBEsol": -33.8}, "principal_values_in_HSE06_MHz": [-102, 25.0, 24.9], "axis_of_b_in_HSE06": "-0.25 -0.01 0.97", "quadrupole_coupling_eQVzz/h_MHz": {"HSE06": -14.2, "DD-PBE0": -14.8, "r²SCAN": -13.1, "PBEsol": -10.7}, "η_in_HSE06": 0.39}, {"nucleus": "¹⁷O", "count": 1, "place_Å": "1.36 0.00 0.66", "from_the_nearest_atom_with_the_most_spin_Å": 2.92, "neighbours": "1 Al at 1.81 Å and 1 Hf at 1.98 Å", "spin_on_each_atom": {"HSE06": 0.721, "DD-PBE0": 0.761, "r²SCAN": 0.66, "PBEsol": 0.575}, "spin_in_its_sphere_in_HSE06": {"s": 0.013, "p": 0.592}, "isotropic_a_MHz": {"HSE06": -22.5, "DD-PBE0": -24.8, "r²SCAN": -34.0, "PBEsol": -13.9}, "core's_part_of_a_in_HSE06_MHz": 31.2, "axial_b_MHz": {"HSE06": -37.0, "DD-PBE0": -38.9, "r²SCAN": -34.2, "PBEsol": -28.4}, "principal_values_in_HSE06_MHz": [-96.5, 15.2, 13.8], "axis_of_b_in_HSE06": "-0.25 0.00 0.97", "quadrupole_coupling_eQVzz/h_MHz": {"HSE06": -13.2, "DD-PBE0": -14.0, "r²SCAN": -12.0, "PBEsol": -9.89}, "η_in_HSE06": 0.35}, {"nucleus": "¹⁷O", "count": 1, "place_Å": "0.65 0.00 2.85", "from_the_nearest_atom_with_the_most_spin_Å": 3.81, "neighbours": "3 Al at 1.77 to 1.97 Å", "spin_on_each_atom": {"HSE06": 0.209, "DD-PBE0": 0.187, "r²SCAN": 0.224, "PBEsol": 0.24}, "spin_in_its_sphere_in_HSE06": {"s": 0.008, "p": 0.184}, "isotropic_a_MHz": {"HSE06": -16.6, "DD-PBE0": -17.6, "r²SCAN": -18.8, "PBEsol": -11.6}, "core's_part_of_a_in_HSE06_MHz": 10.1, "axial_b_MHz": {"HSE06": -12.1, "DD-PBE0": -11.1, "r²SCAN": -12.8, "PBEsol": -13.0}, "principal_values_in_HSE06_MHz": [-40.9, -4.57, -4.43], "axis_of_b_in_HSE06": "-0.26 0.00 0.97", "quadrupole_coupling_eQVzz/h_MHz": {"HSE06": 0.67, "DD-PBE0": 0.46, "r²SCAN": 0.82, "PBEsol": 0.92}, "η_in_HSE06": 0.54}, {"nucleus": "¹⁷O", "count": 2, "place_Å": "0.65 -2.92 2.85", "from_the_nearest_atom_with_the_most_spin_Å": 2.46, "neighbours": "3 Al at 1.76 to 1.89 Å", "spin_on_each_atom": {"HSE06": 0.101, "DD-PBE0": 0.085, "r²SCAN": 0.123, "PBEsol": 0.152}, "spin_in_its_sphere_in_HSE06": {"s": 0.004, "p": 0.09}, "isotropic_a_MHz": {"HSE06": -9.32, "DD-PBE0": -9.56, "r²SCAN": -11.0, "PBEsol": -7.21}, "core's_part_of_a_in_HSE06_MHz": 4.95, "axial_b_MHz": {"HSE06": -6.08, "DD-PBE0": -5.25, "r²SCAN": -7.18, "PBEsol": -8.3}, "principal_values_in_HSE06_MHz": [-21.5, -3.32, -3.17], "axis_of_b_in_HSE06": "-0.24 0.01 0.97", "quadrupole_coupling_eQVzz/h_MHz": {"HSE06": 1.83, "DD-PBE0": 2.15, "r²SCAN": 1.32, "PBEsol": 0.8}, "η_in_HSE06": 0.63}, {"nucleus": "²⁷Al", "count": 2, "place_Å": "0.18 4.33 0.09", "from_the_nearest_atom_with_the_most_spin_Å": 1.8, "neighbours": "4 O at 1.74 to 1.80 Å", "spin_on_each_atom": {"HSE06": -0.002, "DD-PBE0": -0.003, "r²SCAN": -0.004, "PBEsol": -0.002}, "spin_in_its_sphere_in_HSE06": {"s": -0.003, "p": -0.005, "d": 0.002}, "isotropic_a_MHz": {"HSE06": -9.07, "DD-PBE0": -9.42, "r²SCAN": -9.09, "PBEsol": -7.83}, "axial_b_MHz": {"HSE06": 0.42, "DD-PBE0": 0.41, "r²SCAN": 0.36, "PBEsol": 0.37}, "principal_values_in_HSE06_MHz": [-9.63, -9.35, -8.24], "axis_of_b_in_HSE06": "-0.57 0.81 -0.14", "quadrupole_coupling_eQVzz/h_MHz": {"HSE06": -7.02, "DD-PBE0": -7.17, "r²SCAN": -6.56, "PBEsol": -6.3}, "η_in_HSE06": 0.29}, {"nucleus": "²⁷Al", "count": 1, "place_Å": "3.17 0.00 0.75", "from_the_nearest_atom_with_the_most_spin_Å": 3.51, "neighbours": "6 O at 1.81 to 2.01 Å", "spin_on_each_atom": {"HSE06": -0.003, "DD-PBE0": -0.003, "r²SCAN": -0.004, "PBEsol": -0.003}, "spin_in_its_sphere_in_HSE06": {"s": -0.003, "p": -0.004}, "isotropic_a_MHz": {"HSE06": -7.42, "DD-PBE0": -7.65, "r²SCAN": -7.56, "PBEsol": -6.68}, "axial_b_MHz": {"HSE06": 0.49, "DD-PBE0": 0.51, "r²SCAN": 0.41, "PBEsol": 0.38}, "principal_values_in_HSE06_MHz": [-8.17, -7.66, -6.43], "axis_of_b_in_HSE06": "0.99 0.00 0.14", "quadrupole_coupling_eQVzz/h_MHz": {"HSE06": -6.45, "DD-PBE0": -6.28, "r²SCAN": -6.62, "PBEsol": -7.11}, "η_in_HSE06": 0.64}, {"nucleus": "²⁷Al", "count": 2, "place_Å": "3.10 -2.90 0.73", "from_the_nearest_atom_with_the_most_spin_Å": 1.89, "neighbours": "6 O at 1.87 to 2.00 Å", "spin_on_each_atom": {"HSE06": -0.005, "DD-PBE0": -0.005, "r²SCAN": -0.006, "PBEsol": -0.005}, "spin_in_its_sphere_in_HSE06": {"s": -0.003, "p": -0.004, "d": -0.001}, "isotropic_a_MHz": {"HSE06": -7.41, "DD-PBE0": -7.53, "r²SCAN": -7.61, "PBEsol": -7.09}, "axial_b_MHz": {"HSE06": 0.37, "DD-PBE0": 0.38, "r²SCAN": 0.31, "PBEsol": 0.29}, "principal_values_in_HSE06_MHz": [-7.94, -7.62, -6.66], "axis_of_b_in_HSE06": "0.97 -0.20 0.17", "quadrupole_coupling_eQVzz/h_MHz": {"HSE06": 3.18, "DD-PBE0": 3.14, "r²SCAN": 3.13, "PBEsol": 3.47}, "η_in_HSE06": 0.43}], "agreement_between_methods": {"about": "Each is against HSE06. The overlap is 1 − Σ|s − s′|/Σ(|s| + |s′|) over all atoms, and is 1 where their spins are the same. The counts and the mean are over the shells above that have a principal value of 5 MHz or more in HSE06, and the mean is of the changes' sizes, in the principal value whose axis lies nearest to that of HSE06's largest.", "DD-PBE0": {"overlap_of_the_atoms'_spins": 0.97, "shells_with_the_same_sign_of_a": "8 of 8", "same_strongest_shell": true, "mean_change_in_the_largest_principal_value_percent": 5}, "r²SCAN": {"overlap_of_the_atoms'_spins": 0.94, "shells_with_the_same_sign_of_a": "8 of 8", "same_strongest_shell": true, "mean_change_in_the_largest_principal_value_percent": 7}, "PBEsol": {"overlap_of_the_atoms'_spins": 0.85, "shells_with_the_same_sign_of_a": "8 of 8", "same_strongest_shell": true, "mean_change_in_the_largest_principal_value_percent": 14}}, "host_crystal": {"space_group": "C2/m", "primitive_cell_Å": ["0.0000 2.9100 0.0000", "-1.3533 0.0000 5.4554", "5.9045 -1.4550 -0.0128"], "supercell_matrix": [[4, -1, 0], [1, -1, -2], [3, 2, 1]], "nearest_image_Å": 12.9}, "run_times": ["a rough start in PBEsol or PBEsol+U, an HSE06 relaxation, and the couplings in HSE06 and then in the three other methods, in VASP (189 atoms): 8,355 s on 16 vCPUs (AMD EPYC).", "a rough start in PBEsol or PBEsol+U and an HSE06 relaxation of the other state, in VASP (189 atoms): 2,830 s on 16 vCPUs (AMD EPYC)."]}